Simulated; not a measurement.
{"formula": "KOs2O6", "space_group": "Fd-3m", "property": "sound speeds, the Debye temperature, and rough estimates of the thermal conductivity", "method": {"name": "Christoffel's equation for sound, starting from the crystal as relaxed in vdW-DF2", "program": "VASP 6.6.1", "run_in": "vdW-DF2", "by_quantity": ["Debye temperature, longitudinal speed of sound, transverse speed of sound: vdW-DF2, from the elastic constants"], "in_general": "The elastic constants, from strained cells in the ground state's own method, give the speeds and the Debye temperature. Cahill's model gives the conductivity of a glass, and Slack's formula a rough one for the crystal, with no scattering calculated and the anharmonicity guessed from Poisson's ratio. In our test on 51 measured crystals, with r²SCAN's elastic constants, Slack's was typically off by a factor of 2.6, either way. The ground state's own program gives the stresses. Our own scripts fit the elastic constants to them, and apply the published formulas."}, "structure": {"origin_choice": 2, "cell": {"a": 10.339}, "sites": [["K", "8a", 0.125, 0.125, 0.125], ["Os", "16d", 0.5, 0.5, 0.5], ["O", "48f", 0.4333, 0.125, 0.125]], "relaxed_in": "vdW-DF2", "starting_structure": "a measured one from the Crystallography Open Database"}, "values": {"longitudinal_sound_speed_of_a_polycrystal_in_km/s": 5.83, "shear_sound_speed_of_a_polycrystal_in_km/s": 3.39, "Debye_mean_of_the_sound_speeds_in_km/s": 3.76, "highest_sound_speed_in_any_direction_in_km/s": 6.02, "lowest_sound_speed_in_any_direction_in_km/s": 3.06, "acoustic_impedance_of_a_polycrystal_in_MRayl": 36.1, "Debye_temperature_from_the_elastic_constants_in_K": 450, "least_lattice_thermal_conductivity_at_300_K_by_Cahill's_model_in_W/(m_K)": 0.99, "lattice_thermal_conductivity_at_300_K_by_Slack's_formula_in_W/(m_K)": null}, "notes_on_the_results": {"notes": ["Sound, from the elastic constants by VASP's vdW-DF2: in a polycrystal 5.83 km/s lengthwise and 3.39 in shear, from a bulk modulus of 116 GPa, a shear modulus of 71.3 GPa and a density of 6.20 g/cm³. Its acoustic impedance is 36.1 MRayl.", "The three waves' speeds in km/s are 5.58, 3.63 and 3.63 along a. Over all directions they range from 3.06 to 6.02.", "Debye temperature: 450 K, from a mean speed of 3.76 km/s, which is over the single crystal's directions and weights the slowest waves most.", "Cahill's model gives 0.99 W/(m K) at 300 K for the conductivity that its lattice would have as a glass, which is roughly the least that it could have.", "In vdW-DF2 it is a metal, whose electrons carry and scatter heat, so Slack's estimate is left out."]}, "run_times": {"this_calculation": ["The learned potential PET-OMat, finite-difference Hessian to precondition DFT's relaxation, 2 runs (18 atoms): 13 to 14 s each on 4 vCPUs (AMD EPYC).", "VASP, vdW-DF2 relaxation in a fixed cell for the elastic constants, 2 runs (18 atoms, 8×8×8 k-mesh, 4 steps): 12 min each on 32 vCPUs (AMD EPYC).", "Together these used 13 vCPU-hours."]}}